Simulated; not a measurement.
{"formula": "Zr2InN", "space_group": "P6_3/mmc", "property": "lattice thermal conductivity", "of": {"temperature_K": 600}, "method": {"name": "the phonons' Boltzmann equation with three-phonon, four-phonon and isotope scattering but none by electrons, and wave-like tunnelling between branches, on forces from r²SCAN", "program": "The DFT code, phono3py 4.13 and FourPhonon 1.3, with our own scripts for the force constants", "known_error": "In our test on six metals, against the lattice's part in published calculations that have the electrons' scattering, three came within 15% and three were about 2 to 4 times too high, and four carbides and nitrides that we checked for their high values were 4 to 9 times too high."}, "notes": ["The crystal is taken as perfectly ordered, and any mixing of its elements on one kind of site, as in a solid solution, would usually lower the conductivity, and greatly if their masses differ widely.", "The conductivity is a mean over directions, for the perfect lattice as it is at 0 K, whether or not that survives to this temperature.", "The force constants were fitted to the forces in 78 randomly displaced supercells, without the long-range forces of Born charges, which need a gap.", "In r²SCAN the crystal has no gap, or one of under 0.1 eV. Heat that electrons carry, which is most of a good metal's, is left out, and so is their scattering of phonons. In our test, InAs, InSb and black phosphorus, whose calculated gaps are under 0.1 eV, came within 13% of their measured conductivities. Cu, TiC and θ-TaN came within 15% of the lattice's part in published calculations that have that scattering, but W was 4 times as high. Al was about 2 to 3.5 times as high as published even without it.", "The strongest bonds set the cubic forces' share, which says little of a loosely held atom.", "The carriers' medians are weighted by the heat that each mode carries, and that of the free path needn't be the product of the other two. These medians follow whichever modes still carry the heat, so more scattering can raise them.", "The carriers' speed along a direction is only its part that way, and the figures that name no direction are of the mean.", "Branches are counted from the lowest at each wavevector.", "The phonons' mesh has 1,805 wavevectors, and a listed mode's share of the heat is that of all its equivalent wavevectors together. The modes nearest Γ also stand for the longer waves that the mesh misses, so their shares, and those of the lowest frequencies, depend on the mesh.", "Tunnelling between branches is in the conductivity, and is left out of the shares of the heat and of the medians. Tunnelling isn't calculated again for any figure in grains, with one isotope or without four-phonon scattering.", "The grains' walls are taken to scatter every phonon.", "The heat capacity and the diffusivity too are the vibrations' alone.", "The supercells' electrons are smeared by 0.2 eV, which weakens any anomaly that comes from the Fermi surface.", "Wavevectors q are in the reciprocal axes of the conventional cell."], "structure": {"cell": {"a": 3.29, "c": 14.915}, "sites": [["Zr", "4f", "1/3", "2/3", 0.5839], ["In", "2c", "1/3", "2/3", 0.25], ["N", "2a", 0, 0, 0]], "relaxed_in": "r²SCAN", "starting_structure": "a calculated one from the Materials Project"}, "values": {"conductivity_W_per_m_K": 6.0, "conductivity_by_axis_W_per_m_K": {"a": 7.2, "b": 7.2, "c": 3.4}, "isotopically_pure_conductivity_W_per_m_K": 6.2, "conductivity_in_100_nm_grains_W_per_m_K": 4.6, "lattice_thermal_diffusivity_mm2_per_s": 2.6, "isochoric_heat_capacity_MJ_per_m3_K": 2.29, "heat_carriers": {"median_free_path_nm": 12, "median_speed_km_per_s": 2.3, "median_lifetime_ps": 5.2, "percent_of_heat_capacity_that_carries_half_the_heat": 4.5}, "heat_carriers_along_the_best_direction": {"median_speed_km_per_s": 1.7, "median_lifetime_ps": 5.1, "percent_of_heat_capacity_that_carries_half_the_heat": 3.5}, "heat_carriers_along_the_worst_direction": {"median_speed_km_per_s": 2.6, "median_lifetime_ps": 12, "percent_of_heat_capacity_that_carries_half_the_heat": 0.24}, "frequency_below_which_heat_is_carried_cm-1": {"50%": 104, "90%": 183}, "percent_of_heat_by_frequency_cm-1": {"0 to 40": 18, "40 to 60": 13, "60 to 80": 8, "80 to 100": 9, "100 to 120": 9, "120 to 140": 11, "140 to 160": 9, "160 to 180": 11, "180 to 200": 8, "over 200": 4}, "percent_of_heat_by_branch": {"1": 12, "2": 11, "3": 13, "4": 5, "5": 7, "6": 4, "7 to 24": 48}, "modes_that_carry_the_most_heat": [{"branch": 3, "at": "q = (1/19, 0, 1/5)", "equivalent_wavevectors": 12, "frequency_cm-1": 44, "speed_km_per_s": 5.4, "lifetime_ps": 20, "percent_of_heat": 3.1}, {"branch": 1, "at": "q = (1/19, 0, 1/5)", "equivalent_wavevectors": 12, "frequency_cm-1": 24, "speed_km_per_s": 3.1, "lifetime_ps": 53, "percent_of_heat": 2.7}, {"branch": 3, "at": "q = (1/19, 0, 0)", "equivalent_wavevectors": 6, "frequency_cm-1": 34, "speed_km_per_s": 5.2, "lifetime_ps": 27, "percent_of_heat": 2.4}, {"branch": 3, "at": "q = (0, 0, 1/5)", "equivalent_wavevectors": 2, "frequency_cm-1": 25, "speed_km_per_s": 5.6, "lifetime_ps": 83, "percent_of_heat": 2.1}, {"branch": 2, "at": "q = (1/19, 0, 1/5)", "equivalent_wavevectors": 12, "frequency_cm-1": 26, "speed_km_per_s": 3.2, "lifetime_ps": 32, "percent_of_heat": 1.8}, {"branch": 1, "at": "q = (1/19, 0, 0)", "equivalent_wavevectors": 6, "frequency_cm-1": 20, "speed_km_per_s": 3.2, "lifetime_ps": 43, "percent_of_heat": 1.5}, {"branch": 2, "at": "q = (1/19, 0, 0)", "equivalent_wavevectors": 6, "frequency_cm-1": 22, "speed_km_per_s": 3.6, "lifetime_ps": 34, "percent_of_heat": 1.4}, {"branch": 1, "at": "q = (1/19, 0, 2/5)", "equivalent_wavevectors": 12, "frequency_cm-1": 33, "speed_km_per_s": 3.0, "lifetime_ps": 26, "percent_of_heat": 1.0}], "heat_capacity_weighted_anharmonic_linewidth_percent_of_frequency": 1.6, "cubic_forces_at_classical_thermal_displacements_percent_of_harmonic": 19, "four_phonon_percent_of_heat_carrying_phonons_scattering": 11, "tunnelling_percent_of_conductivity": 1}, "ground_state": {"method": "r²SCAN", "program": "dft", "energy_above_hull_meV_per_atom": 0, "magnetic_order": "none"}, "notes_on_the_results": {"notes": ["The conductivity would be 19% higher without four-phonon scattering, and 8% lower in the relaxation-time approximation.", "Our own correction for the longest sound waves, which phono3py's mesh samples poorly, gives 7% of the conductivity.", "A separate calculation of its harmonic spectrum, by frozen waves, found no imaginary mode at its own wavevectors."]}, "run_times": {"this_property": ["Drawing of randomly displaced supercells: 1 s on 4 vCPUs (AMD EPYC).", "r²SCAN single point, 82 runs: from 9 s (24 atoms, 50 k-points) to 52 s (40 atoms, 72 k-points) on 16 vCPUs, summing to 35 min.", "phono3py and FourPhonon, phonon Boltzmann transport with three-phonon scattering and randomly sampled four-phonon processes, after a fit of force constants to given forces (8 atoms, 1,805 three-phonon q-points): 4.3 min on 16 vCPUs (AMD EPYC).", "Together these used 10 vCPU-hours."]}}